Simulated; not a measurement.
{"formula": "LaCeZn2As2O2", "space_group": "P4mm", "property": "magnetic moments under pressure", "method": {"name": "r²SCAN, from cells of slightly less and more volume with the shape and atoms relaxed, at 0 K", "program": "dft", "known_error": "In our tests of r²SCAN on three strongly magnetic metals, the net moment's fall with pressure was within 12% of the measured one in two of them, but three times too small in YFe₂, and in 29 crystals whose d ln m/d ln V was 1 or more, another meta-GGA found no magnetic order in half, and typically differed by a factor of two in the rest."}, "notes": ["The remaining notes are on the crystal's structure and ground state.", "r²SCAN leaves the 4f electron of trivalent Ce at the Fermi level, which can make an insulator a metal. A partly filled 4f shell has several states in r²SCAN, and a calculation can end in one that is up to 0.1 eV per atom above the lowest.", "r²SCAN can give a metal moments that are too large, or that the real one lacks, and can choose the wrong order."], "caution": "Some of these results are doubtful; see the notes after them.", "structure": {"cell": {"a": 4.066, "c": 9.058}, "sites": [["La", "1a", 0, 0, 0], ["Ce", "1b", 0.5, 0.5, 0.2678], ["Zn", "2c", 0.5, 0, 0.6338], ["As", "1a", 0, 0, 0.4641], ["As", "1b", 0.5, 0.5, 0.8056], ["O", "2c", 0.5, 0, 0.1385]], "relaxed_in": "r²SCAN", "starting_structure": "a calculated one from the Open Quantum Materials Database"}, "values": {"log_moment_slope_with_log_volume": 0.23, "hydrostatic_bulk_modulus_GPa": 70.2}, "ground_state": {"method": "r²SCAN", "program": "dft", "energy_above_hull_meV_per_atom": 10, "magnetic_order": "ferromagnetic", "kind_of_order_is_decided_in_this_method": false}, "notes_on_the_results": {"notes": ["With 2% less and more volume (steps of 0.02 in ln V), and the shape and atoms relaxed, in the same magnetic order, the pressure changes by +1.47 and −1.34 GPa, which is a bulk modulus of 70.2 GPa. Each 1% of volume changes a by 0.24% and c by 0.52%.", "The integral of the spin density's size, which is 0.13 μB per atom, changes by −0.39% when squeezed and by +0.54% when stretched, so d ln m/d ln V is 0.23. The net moment changes by −0.003 and +0.005 μB per formula unit.", "Its elastic constants didn't settle whether the structure is mechanically stable, and these results are for it with its symmetry kept.", "The remaining notes are on the crystal's structure and ground state.", "The magnetic order is undecided, since the lowest states are too close to rank with confidence.", "The ground state's bands, in r²SCAN, touch or overlap only slightly, and that functional can close a real gap."]}, "run_times": {"this_property": ["r²SCAN relaxation in a fixed cell, 5 runs (8 atoms, 576 k-points, spin-polarised): from 68 s to 2.7 min (both of those: 6 steps) on 16 vCPUs, summing to 9.9 min."]}}